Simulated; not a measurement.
{"film": "amorphous In–Zn oxide (In:Zn = 1:5)", "defect": "one added H", "method": "Plane-wave PAW DFT in VASP 6.6.1, with the potentials In_d, Ga_d_GW, Zn, O and H, at 450 eV, in a periodic amorphous cell of about 72 metal atoms, made self-consistent at the one k-point (¼, ¼, ¼). Each run begins with a rough one in PBEsol, which in a charged cell gives a BRMIX warning, as it starts from neutral atoms. Every run is a single point at a structure that r²SCAN relaxed in our DFT code, in a cell that a learned potential had quenched. A defect's structure is a minimum from a search about one site. It needn't be the lowest there, nor its charge the stable one. The cell has one defect for about 100 O, and a uniform background cancels any charge. Its O are matched to the perfect film's by the least movement, which also names any vacant site, and a distance from the defect is from the nearest of that site and its H. r²SCAN and LAK are meta-GGAs, and HSE06 is a screened hybrid. A quadrupole coupling, as NMR sees it, is C_Q = eQV_zz/h, where V_zz is the largest principal value in size of the electric field gradient at the nucleus, with the atoms at rest and no spin. η is that tensor's asymmetry, from 0 to 1, and near 1 the sign of C_Q means little. Q is 2.85783 for ²H, −25.58 for ¹⁷O, 772 for ¹¹⁵In, 107 for ⁷¹Ga and 122 for ⁶⁷Zn, in mb (Pyykkö, Mol. Phys. 116, 1328, 2018), the last good to 8%. The cores are frozen, so their polarisation is left out. The atoms described are any H, any hydroxyl's O, the nearest metal to any H on metal and, where electrons are trapped, the nearby metal or pair of metals whose spheres gain most s electrons in r²SCAN. Beside an H, those must also match the metals that hold the electrons in our DFT code. If that leaves no O or no metal, the most changed one is added, which is that within 4 Å whose 1s level the defect moves most, up or down. In, Ga and Zn count as bonded to O within 2.65, 2.35 and 2.5 Å, and to H within 2.45, 2.2 and 2.25, and H to O within 1.3.", "film's_making": "The film is modelled by 6 cubic, periodic and stoichiometric cells of 150 atoms, with no surface and no hydrogen of their own. A learned potential cooled each from a melt, at 30 K/ps from 1,900 to 700 K, at no pressure. Most compositions were cooled more slowly, but those like this one then tend to crystallise. 2 more of this film's cells were dropped for beginning to crystallise. r²SCAN relaxed the cells to zero pressure, though a cube keeps a shear stress of about 1 GPa, and aged them: it put a vacancy (neutral, and +2) or a proton at each O, or a hydride beside each metal atom, relaxed, undid that and relaxed again, and kept any form that was over 0.04 eV lower with no O–O or metal–metal bond. A wider search can still find lower ones. A sputtered or ALD film isn't made so, and its structure may differ.", "known_errors": "Against PySCF's r²SCAN with all electrons in 11 small molecules, the gradients at In, Ga and Zn were on average 10 to 12% too small with the usual potentials, and 2 to 4% with semicore ones, which free the next s and p shells. With either they were about 4% too small at O, and 3% too large at H. In four cells of amorphous InGaZnO₄, semicore potentials raised In's by 10%, Ga's by 9% and Zn's by 4%. No value here is corrected for that. In five defects' cells with the usual potentials, a cutoff of 600 eV or four k-points moved an element's in r²SCAN by under 1% on average. No larger cell was tried, and no second code has repeated a film.", "lab_check": "Against seven measured couplings of Zn, Ga and O in crystalline oxides and hydroxides, r²SCAN's median miss was 20%, which misses our bar of 15%, LAK's 20% and HSE06's 18%. r²SCAN's were 20 to 26% too small at three Ga, 43% at the one Zn, and up to 17% too large at three O. With semicore potentials, which we tried afterwards, its median miss was 18%. We found none at In or H, or in a film.", "series": "Quadrupole couplings: added H atoms in amorphous In–Zn oxide (In:Zn = 1:5)", "cell": {"name": "cell 5, site 81", "atoms_with_no_defect": "In12 Zn60 O78", "side_Å": 12.18, "film's_density_g/cm³": 5.92}, "charge": "+1", "hydrogen_is": "a hydroxyl", "atoms_within_4_Å_of_the_defect_or_described_below,_by_their_numbers_in_this_cell,_xyz_in_Å": "H 150: 0.00 0.00 0.00; O 81: -0.91 -0.11 0.40; O 133: 1.38 -0.03 -0.83; Zn 63: 0.93 1.68 -1.19; Zn 12: -1.21 -2.07 -0.06; Zn 21: -1.05 0.41 2.32; Zn 53: 1.17 -1.79 -1.61; Zn 35: -2.63 0.92 -0.11; Zn 18: 1.06 -2.03 1.85; Zn 45: 2.97 -0.13 0.31; O 100: -0.10 2.13 2.11; Zn 26: -0.80 -0.33 -2.88; O 121: -0.73 -2.16 -1.98; O 76: 2.20 -0.47 2.16; O 103: 1.60 -2.70 0.07; Zn 58: 1.76 1.48 2.20; O 82: -2.52 0.04 -1.94; O 107: -0.82 -2.49 1.82; O 118: -0.22 1.80 -2.76; Zn 64: -0.67 3.31 0.69; O 74: 2.90 1.82 0.64; O 137: -3.07 0.34 1.90; O 116: 0.71 3.51 -0.71; O 84: -2.42 2.88 -0.07; O 126: -0.28 -0.50 3.87; O 138: -3.18 -2.34 -0.04", "about_this_form": ["A wider search in r²SCAN has since found a lower form at this site and charge.", "The film doesn't go back once this defect is undone, so its changes include a lasting rearrangement."], "nuclei": [{"nucleus": "²H of atom 150", "is": "a hydroxyl's H", "neighbours_(and_how_many_O_each_metal_has)": "nearest O at 0.999 and 1.61 Å; its O has Zn at 1.99 Å (4 O), Zn at 2.04 Å (4 O), Zn at 2.07 Å (5 O)", "C_Q_MHz": {"r²SCAN": 0.19, "LAK": 0.187, "HSE06": 0.19}, "η": {"r²SCAN": 0.03, "LAK": 0.04, "HSE06": 0.03}}, {"nucleus": "¹⁷O of atom 81", "is": "a hydroxyl's O", "neighbours_(and_how_many_O_each_metal_has)": "Zn at 1.99 Å (4 O), Zn at 2.04 Å (4 O), Zn at 2.07 Å (5 O); H at 0.999 Å", "from_the_defect_Å": 1.0, "in_the_perfect_film": "Zn at 1.95 Å (4 O), Zn at 1.99 Å (4 O), Zn at 1.99 Å (4 O), Zn at 2.05 Å (5 O)", "moved_from_there_Å": 0.35, "in_the_perfect_film_in_r²SCAN": {"C_Q_MHz": -2.0, "η": 0.34}, "C_Q_MHz": {"r²SCAN": -4.33, "LAK": -4.63, "HSE06": -4.39}, "η": {"r²SCAN": 0.23, "LAK": 0.19, "HSE06": 0.23}}, {"nucleus": "⁶⁷Zn of atom 63", "is": "the most changed metal within 4 Å", "neighbours": "O at 1.81, 1.90 and 1.94 Å; nearest metal Zn at 2.70 Å", "from_the_defect_Å": 2.26, "in_the_perfect_film": "O at 1.95, 1.95, 2.00 and 2.00 Å; nearest metal Zn at 2.84 Å", "moved_from_there_Å": 0.75, "in_the_perfect_film_in_r²SCAN": {"C_Q_MHz": 15.2, "η": 0.46}, "C_Q_MHz": {"r²SCAN": 56.3, "LAK": 57.0, "HSE06": 57.3}, "η": {"r²SCAN": 0.53, "LAK": 0.52, "HSE06": 0.58}}], "other_atoms_within_4_Å": {"columns": "the atom (and its neighbours), its distance from the defect in Å, C_Q in MHz in the perfect film in r²SCAN, the same here in r²SCAN, LAK and HSE06, and η here in r²SCAN", "rows": ["O 133 (Zn3, was Zn4) 1.61 -2.92 2.94 2.66 3.09 0.85", "Zn 12 (4 O) 2.40 21.4 -19.7 -20.1 -20.4 0.81", "Zn 21 (4 O) 2.58 19.8 18.4 18.9 18.9 0.67", "Zn 53 (4 O) 2.68 -14.7 11.4 11.7 11.5 0.90", "Zn 35 (5 O) 2.79 11.3 9.0 9.2 9.0 0.86", "Zn 18 (4 O) 2.94 31.0 29.9 30.6 30.2 0.57", "Zn 45 (4 O) 2.98 25.6 -15.2 -15.5 -15.8 0.99", "O 100 (Zn4) 3.00 -2.28 -2.06 -1.94 -2.14 0.48", "Zn 26 (4 O) 3.01 34.0 35.4 36.3 35.7 0.51", "O 121 (Zn4) 3.02 -3.44 -3.31 -3.14 -3.45 0.91", "O 76 (Zn4) 3.12 2.61 2.61 2.39 2.70 0.30", "O 103 (Zn4) 3.14 -2.57 -3.33 -3.22 -3.40 0.78", "Zn 58 (4 O) 3.18 -16.3 15.2 15.5 -15.6 0.97", "O 82 (Zn4) 3.18 -1.80 -1.89 -1.80 -1.98 0.56", "O 107 (InZn3) 3.19 -0.79 -0.82 -0.78 -0.76 0.56", "O 118 (Zn4) 3.30 3.42 -2.22 -2.15 -2.24 0.36", "Zn 64 (4 O) 3.45 13.1 13.6 13.9 14.1 0.56", "O 74 (Zn4) 3.48 1.54 -1.13 -1.03 -1.17 0.57", "O 137 (Zn5) 3.63 2.28 2.05 1.95 2.12 0.87", "O 116 (Zn4) 3.65 1.17 -0.82 0.85 -0.87 0.90", "O 84 (Zn4) 3.76 -2.07 -2.10 -2.01 -2.17 0.78", "O 126 (InZn3) 3.91 3.06 -3.05 -2.95 -3.17 0.86", "O 138 (Zn4) 3.95 2.45 -2.00 -1.94 -2.04 0.81"]}, "run_times": ["r²SCAN ground state, with core levels and field gradients, in VASP, 2 runs (150 to 151 atoms): 380 to 383 s each on 16 vCPUs (Intel Xeon).", "LAK ground state, with core levels and field gradients, in VASP (151 atoms): 491 s on 16 vCPUs (Intel Xeon).", "HSE06 ground state, with core levels and field gradients, in VASP (151 atoms): 1,953 s on 16 vCPUs (AMD EPYC)."]}